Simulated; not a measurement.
{"formula": "MgTiAu2", "space_group": "Fm-3m", "property": "orbital make-up of the electronic states", "method": {"name": "r²SCAN, with Löwdin's projections of the states", "program": "our DFT code", "known_error": "In our tests on 61 crystals, our DFT code and VASP agreed within 0.05 eV on a centre and 1 point on a share nine times in ten, but another choice of orbitals often changes a share by 10 to 60% of itself, and typically moves a centre by 0.1 eV, or by 0.3 for an early metal's d and 0.7 for a metal's p."}, "notes": ["Our DFT code projects the states on free atoms' orbitals, made orthogonal by Löwdin's method, and our own script averages over energy, so counts and shares are approximate.", "A shell's centre is the mean energy of the middle 80% of its filled states, over all its element's atoms, and its marks are the means around their 10% and 90% points. Its count includes its share of the bonds, so a formally empty shell has one too.", "Energies are from the Fermi level, and states are counted down to −12 eV, or −17 for Ti 3d. A shell may have gaps between its marks, so its centre is a mean and needn't be a level. Weight in a distant band can pull a mark far out, and the centre too.", "Densities of states are of both spins, and are converged to about 5%, except beside narrow peaks and in dips. Those at the Fermi level are averaged over about 0.1 eV, so beside a steep edge they take in its tail.", "The rest of the states lies in shells that aren't named, such as most elements' outer s, or in no orbital, as between the atoms. Most metals' empty p shells aren't projected on, so their neighbours' counts and shares take in part of that weight.", "These states are calculated without spin–orbit coupling, which would split Au 5d."], "values": {"filled_shells": {"Ti 3d": {"electrons_per_atom": 3.0, "centre_eV": -1.87, "lower_mark_eV": -5.7, "upper_mark_eV": -0.1}, "Au 5d": {"electrons_per_atom": 9.7, "centre_eV": -5.2, "lower_mark_eV": -6.2, "upper_mark_eV": -3.8}}, "states_at_the_fermi_level_per_eV_per_atom": 0.62, "mean_states_per_eV_per_atom_in_ranges_from_the_fermi_level": {"−1.5 to 0 eV": 0.55, "−0.3 to 0 eV": 0.72, "0 to 0.3 eV": 0.46, "0 to 1.5 eV": 0.99}, "shares_at_the_fermi_level_percent": {"Ti 3d": 69, "Au 5d": 10, "the rest": 21}, "states_at_the_fermi_level_per_eV_per_atom_of_its_element": {"Ti 3d": 1.73, "Au 5d": 0.12}}, "structure": {"cell": {"a": 6.494}, "sites": [["Mg", "4a", 0, 0, 0], ["Ti", "4b", 0.5, 0.5, 0.5], ["Au", "8c", 0.25, 0.25, 0.25]], "relaxed_in": "r²SCAN", "starting_structure": "a calculated one from the Alexandria database"}, "ground_state": {"method": "r²SCAN", "program": "our DFT code", "energy_above_hull_meV_per_atom": 42, "magnetic_order": "none"}, "notes_on_the_results": {"notes": ["Within 1.5 eV of the Fermi level the density of states, per eV and atom and averaged over about 0.1 eV, is highest (2.19) at +0.95 eV. It stays above half of that from +0.73 to +1.23 eV. Within 1.5 eV of the Fermi level it is lowest (0.29) at the lower end of that range."]}, "run_times": {"this_property": ["Our DFT code, r²SCAN single point with density of states (4 atoms, 10×10×10 k-mesh, 18×18×18 k-mesh for the density of states): 12 s on 4 vCPUs (AMD EPYC)."]}}